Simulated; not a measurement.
{"property": "adsorption energy", "adsorbate": "SiMe3Cl", "adsorbate_name": "chlorotrimethylsilane", "adsorbate_formula": "C3H9ClSi", "surface": "bare rutile TiO₂(110)", "series": ["Adsorption of trimethylsilyl compounds, Me3SiX, on bare rutile TiO₂(110), changing the group X", "Adsorption of the methylchlorosilanes on bare rutile TiO₂(110), changing the number of Cl", "Adsorption of SiMe3Cl on the bare (110) faces of rutile oxides, changing the metal", "Adsorption of SiMe3Cl on bare TiO₂ and SrTiO₃, changing the form and face", "Adsorption of SiMe3Cl on rutile TiO₂(110), changing how the surface is ended"], "definition": "The energy of the slab with one adsorbate, less those of the relaxed clean slab and the free adsorbate, so that a negative one means binding. It has no zero-point, thermal or spin–orbit term.", "method": "Plane-wave PAW DFT, with a dipole correction and Gaussian smearing of 0.01 eV, extrapolated to none. r²SCAN+rVV10 relaxed the slabs at a cutoff of 570 eV with a shifted 2×2 mesh. rev-vdW-DF2, RPBE-D3, HSE06-D3 and ωB97M-V are self-consistent single points on those structures, at 510 eV (570 for ωB97M-V). D3 is the dftd3 library's, with zero damping for RPBE and Becke–Johnson damping for HSE06. The free adsorbate is in a box, at Γ, relaxed from a conformer that the learned potential OrbMol chose. The DFT code's cutoffs are the middle of a smooth edge, and its single points have its search for lower electronic states. The slab's runs have no spin, and that with the adsorbate was tested for a magnetic state.", "slab": "The slab was cut from the bulk crystal, with 3 trilayers, of which the lowest is held. Its back has split water, which stands in for the crystal below. Its cell has 78 O, 12 H and 36 Ti, and one adsorbate on one side, which is 0.87 per nm².", "search": "The learned potential PET-MAD with D3 and another learned potential proposed poses from 240 starts and 48 further moves. DFT took a few steps in 12 trials, and went on to relax 5. The search was for the whole molecule, and didn't look for its reactions, whose products may lie much lower. Starts were put in contact, so a barrier may lie between the gas and a structure here.", "known_errors": "Against 25 measured energies of small molecules on bare MgO, TiO₂ and ZnO, r²SCAN+rVV10 passed our check. It missed them by 0.12 eV on average (20% of their mean), always binding too strongly, and changes between like cases by 0.08 eV (23%). The other methods' errors in the energies were 9% in rev-vdW-DF2, 17% in RPBE-D3, 24% in HSE06-D3 and 19% in ωB97M-V. None of those adsorbates had Cl or Si, so this case counts as unchecked. In 76 adsorptions of molecules on silicon and, less often, its oxide and nitride, mostly weak ones, the mean differences from our values corrected to CCSD(T) were 8% (0.05 eV) for r²SCAN+rVV10, 10% for rev-vdW-DF2, 12% for ωB97M-V, 15% for RPBE-D3 and 17% for HSE06-D3. In 70 random cases, two searches that were at least as thorough as this one differed by over 0.05 eV in five (by up to 1.2 eV, or about 50%), and in a sixth only one of them found a minimum with the molecule whole. So a lower structure is missed in a few per cent or more. In 25 cases, 1.3 to 2 times the area moved the energy by 0.02 eV on average (1%), and 0.19 at most. In 27 cases on nine crystalline faces, a slab half as thick again moved it by 0.01 eV on average (1%) and 0.08 at most, but on rutile TiO₂(110) the thickness moved it by up to 0.3 eV (12%).", "notes": ["Binding on this face swings with the number of layers. On the bare slab, split water is bound about 0.1 eV (8%) more strongly than the mean for six and seven layers, and NH₃ within 2% of it. The slab's highest filled level lies in its lower half, about 0.3 eV inside the upper half's gap."], "adsorption_energy_eV": {"r²SCAN+rVV10": -0.93, "rev-vdW-DF2": -0.78, "RPBE-D3": -0.83, "HSE06-D3": -1.1, "ωB97M-V": -1.0}, "agreement": "The 5 functionals agree on the sign. They span 0.32 eV, or 34% of r²SCAN+rVV10's value.", "lower_product_from_another_start": {"about": "So in r²SCAN+rVV10 the whole adsorbate is at best metastable. The barrier to this wasn't calculated and may be high, and other products may lie lower.", "binding": "It is split into C3H9Si (bonded to the surface's O) and Cl (bonded to the surface's Ti). Within the adsorbate 1 Si–Cl bond opened.", "energy_from_the_same_zero_eV": {"r²SCAN+rVV10": -1.74, "rev-vdW-DF2": -1.5, "RPBE-D3": -1.53, "HSE06-D3": -1.97, "ωB97M-V": -1.85}}, "log10_of_the_desorption_rate_per_s": {"about": "Only an estimate, which takes the binding energy for the barrier. Its prefactor of 1e16 per second is assumed, and could be off by two or three powers of ten. Each 0.1 eV of error in the energy is about another, and r²SCAN+rVV10 mostly binds too strongly, so the true rate is probably higher, and may lie outside the range. A reaction may come first.", "150 °C": {"r²SCAN+rVV10": 5, "range_over_the_functionals": [3, 7]}, "300 °C": {"r²SCAN+rVV10": 8, "range_over_the_functionals": [6, 9]}}, "in_r²SCAN+rVV10": {"geometry": {"about": "A bond here is a distance within 0.4 Å of the sum of two covalent radii, or 0.3 Å with H.", "binding": "Its Cl is bonded to 1 Ti of the surface.", "bonds_to_the_surface": {"adsorbate Cl (which had bonds to 1 Si) to surface Ti (which had bonds to 5 O)": {"ang": [2.76], "bond_index_ICOBI": [0.2]}}, "height_of_its_lowest_Cl_over_the_outermost_O_ang": 1.38, "its_most_changed_bonds_free_and_adsorbed_ang": {"Si–Cl": [[2.081, 2.123]], "Si–C": [[1.859, 1.848], [1.859, 1.853], [1.859, 1.857]]}, "largest_move_in_the_slab_but_for_H_ang": {"Ti": 0.07}, "shortest_distance_to_its_periodic_images_ang": 7.0}, "parts_of_the_energy_eV": {"straining_the_slab": 0.1, "straining_the_adsorbate": 0.05, "joining_the_two_in_those_shapes": -1.08}, "rVV10's_term_within_the_whole_eV": -0.43, "bader_charges_e": {"net_on_the_adsorbate's_atoms": 0.07, "at_its_closest_bonds_before_and_after": {"adsorbate Cl (which had bonds to 1 Si)": [-0.81, -0.77], "surface Ti (which had bonds to 5 O)": [2.33, 2.34]}}, "dipole_of_the_free_adsorbate_debye": 2.26, "shift_of_the_vacuum_level_on_adsorption_eV": -1.0, "other_relaxed_structures": [{"binding": "Its H is near enough to the surface's Ti for a long or partial bond.", "closest_bonds": ["adsorbate H (which had bonds to 1 C) to surface Ti (which had bonds to 5 O), 2.52 Å"], "energy_from_the_same_zero_eV": -0.72}], "structure": {"about": "In Å, from the slab's nearest atom, with z along the outward normal.", "cell_ang": [[10.972, 0.0, 0.0], [3.312, 10.46, 0.0], [0.0, 0.0, 31.0]], "adsorbate": ["Si -2.93 1.42 2.62", "C -3.77 2.33 4.00", "H -3.03 2.69 4.71", "H -4.33 3.18 3.61", "H -4.47 1.68 4.53", "C -1.87 2.55 1.59", "H -1.16 3.09 2.21", "H -1.27 1.94 0.91", "H -2.49 3.29 1.07", "C -2.02 -0.10 3.14", "H -1.65 -0.65 2.27", "H -1.16 0.16 3.76", "H -2.66 -0.77 3.71", "Cl -4.52 0.77 1.38"], "nearest_atoms_of_the_slab": ["O 0.00 0.00 0.00", "O 0.03 2.49 -1.15", "Ti -1.90 2.60 -1.43", "O -3.80 5.19 0.00", "O -2.35 0.74 -1.15", "O -2.37 -1.75 0.00", "O -3.80 2.72 -1.16", "O -1.42 4.46 -1.13", "Ti -4.27 0.85 -1.37", "O -6.21 0.95 -1.16", "O -4.76 -1.03 -1.17", "Ti 1.21 0.85 -1.07", "Ti -1.17 -0.90 -1.08", "O -6.18 3.46 0.00", "Ti -5.01 4.34 -1.07", "Ti -2.62 6.09 -1.07", "O 2.39 1.72 0.00", "Ti 0.49 4.34 -1.45"]}}, "orbital_levels_from_the_vacuum_eV": {"about": "A thin slab's edges differ from a thick crystal's, and may be those of either face. An empty level within 1.2 eV of the vacuum is left out.", "r²SCAN+rVV10": {"clean_slab_over_the_whole_zone": {"highest_filled": -7.53, "lowest_empty": -5.3}, "free_adsorbate": {"highest_filled": -7.3}, "clean_slab_on_the_mesh": {"highest_filled": -7.59, "lowest_empty": -5.22}, "with_the_adsorbate_on_the_mesh": {"highest_filled": -6.59, "lowest_empty": -4.21, "shares_of_those_on_the_adsorbate": [0.0, 0.0]}}, "HSE06": {"clean_slab_over_the_whole_zone": {"highest_filled": -8.26, "lowest_empty": -4.88}, "free_adsorbate": {"highest_filled": -7.95}, "clean_slab_on_the_mesh": {"highest_filled": -8.33, "lowest_empty": -4.82}, "with_the_adsorbate_on_the_mesh": {"highest_filled": -7.33, "lowest_empty": -3.82, "shares_of_those_on_the_adsorbate": [0.0, 0.0]}}}, "runs_below": "They are those on the slab with its adsorbate, and any that ran out of memory. The references' had like inputs, and are left out with their warnings. The first steps were stopped after six on purpose, which the DFT code can call a failure.", "run_times": ["relaxations with a learned potential, and not DFT (140 atoms): 41 s on one shared H100.", "search for poses with the learned potential PET-MAD-S 1.6.0 and D3 (140 atoms): 2,127 s on 16 vCPUs (AMD EPYC).", "r²SCAN+rVV10 first steps from several poses in the DFT code, 4 runs (140 atoms): 650 to 1,680 s each on 8 vCPUs (AMD EPYC, Intel Xeon).", "r²SCAN+rVV10 relaxation, 4 runs (140 atoms): 141 to 774 s each on 8 vCPUs (AMD EPYC).", "r²SCAN+rVV10 single point, 3 runs (140 atoms): 380 to 548 s each on 16 vCPUs (AMD EPYC).", "rev-vdW-DF2 and RPBE single points, 2 runs (140 atoms): 152 to 155 s each on 8 vCPUs (AMD EPYC).", "HSE06 single point (140 atoms): 34 s on one H100.", "ωB97M-V single point (140 atoms): 78 s on one H100.", "HSE06 single point (140 atoms): 29 s on one H200.", "ωB97M-V single point (140 atoms): 70 s on one H200."]}